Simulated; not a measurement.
{"formula": "Fe7Se8", "space_group": "P3_121", "property": "magnetocrystalline anisotropy and orbital moments", "method": {"name": "r²SCAN with spin–orbit coupling, by second variation with a local stand-in for r²SCAN's exchange–correlation kernel in the spins' response", "program": "dft", "known_error": "On insulators with first-row d³ or high-spin d⁵ ions in our tests, it missed the measured anisotropy by up to 0.35 meV per magnetic atom."}, "notes": ["Orbital moments are means over a site's atoms, within atomic spheres, in second variation, and positive where parallel to the atom's spin.", "The finest k-mesh has 288 points, with 429 empty bands and a smearing of 0.05 eV.", "The anisotropy is for 0 K, and includes the dipolar energy. We haven't tested the orbital moments against measurements.", "The remaining notes are on the crystal's structure and ground state.", "r²SCAN's large moments can open a gap in a chalcogenide or pnictide of Fe, Co or Ni that is really a metal, as FeSe is, though a real gap may also be over twice as wide.", "r²SCAN can choose the wrong magnetic order, or give one to a crystal that really has none."], "caution": "Some of these results are doubtful; see the notes after them.", "structure": {"cell": {"a": 7.275, "c": 18.036}, "sites": [["Fe", "3a", -0.0631, 0, "1/3"], ["Fe", "3a", 0.5308, 0, "1/3"], ["Fe", "3b", -0.0238, 0, "5/6"], ["Fe", "6c", 0.0053, 0.4695, 0.005], ["Fe", "6c", -0.0039, 0.4607, 0.4992], ["Se", "6c", 0.1768, 0.339, 0.0957], ["Se", "6c", 0.1742, 0.3279, 0.4122], ["Se", "6c", 0.1726, 0.3312, 0.746], ["Se", "6c", 0.3388, 0.67, 0.2517]], "relaxed_in": "r²SCAN", "starting_structure": "one from the Crystallography Open Database, whose cell is measured, but whose atoms' places may be assumed or poorly refined"}, "values": {"anisotropy_constant_MJ_per_m3": -0.82, "anisotropy_energy_meV_per_magnetic_atom": -0.2, "easy_plane_at_right_angles_to": "c", "direction_is_clear_of_the_known_error": false, "spin_magnetisation_T": 0.17, "orbital_moments_μB": {"spins along c": {"Fe1": 0.052, "Fe2": 0.055, "Fe3": 0.061, "Fe4": 0.06, "Fe5": 0.061}, "spins along a": {"Fe1": 0.057, "Fe2": 0.053, "Fe3": 0.056, "Fe4": 0.054, "Fe5": 0.058}}}, "measured": ["Measured on Fe7Se8 (hexagonal): magnetic anisotropy constant 0.25 MJ/m³ (280 K, K1).", "Measured on Fe7Se8 (NiAs type): magnetic anisotropy constant 0.25 MJ/m³.", "Measured on Fe7Se8 (NiAs type): saturation magnetisation 0.088 T."], "ground_state": {"method": "r²SCAN", "program": "dft", "energy_above_hull_meV_per_atom": 105, "magnetic_order": "ferrimagnetic"}, "notes_on_the_results": {"notes": ["In the calculated order, spins are parallel out to 2.95 Å, and opposed in all of the Fe1–Fe3 pairs at 3.06 Å and in all of the Fe2–Fe5 pairs at 3.06 Å. An element's sites are numbered as they come in the structure. The real crystal's pattern can be another.", "Spin–orbit coupling is added to the collinear state by second variation. In r²SCAN the spin moments within atomic spheres are Fe1 3.33, Fe2 3.39, Fe3 −3.30, Fe4 3.37, Fe5 −3.33, Se1 0.09, Se3 −0.04, Se4 0.05 μB. Without spin–orbit coupling, and on a rough k-mesh, the gap is about 0.2 eV.", "The spins come out lying in the plane at right angles to c. Along c they cost 0.201 meV per magnetic atom more, so K = −0.82 MJ/m³. In our tests on insulators semilocal functionals have missed by as much as this K, so which direction is easiest is in some doubt.", "In meV per magnetic atom, the energy along a less that along c is made of −0.088 from spin–orbit coupling in second variation and −0.113 from the dipolar fields of every atom's moment, an anion's too (without a sample's shape). Half the change in each element's spin–orbit energy is Fe −0.035, Se −0.051. That splits what two elements cause together equally between them, and would add up to the first part if second order were exact.", "The anisotropy field 2|K|/M would be 12.1 T, but no field, magnetic hardness or energy product is given as a value where μ₀M is under 0.2 T.", "The remaining notes are on the crystal's structure and ground state.", "The crystal's relaxation moved far from the starting structure.", "Its volume ends 6% larger than in the measured structure from which it began, which is beyond the usual error."]}, "run_times": {"this_property": ["r²SCAN single point with force-theorem magnetic anisotropy, 2 runs (45 atoms, 36 k-points, spin-polarised): 10 min and 37 min (288-point k-mesh for the non-self-consistent bands) on 16 vCPUs (AMD EPYC).", "pymatgen, Ewald sums of magnetic dipoles: 1 s on 4 vCPUs (Intel Xeon).", "Together these used 13 vCPU-hours."]}}